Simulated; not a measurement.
{"formula": "Hf2CrCo3", "space_group": "R-3m", "property": "relaxed structure and formation energy", "method": {"name": "r²SCAN", "program": "dft", "known_error": "On magnetic metals in our tests, it missed measured formation enthalpies by 0.08 eV per atom and volumes by 2% on average. Its competing phases and elements may have used any of our builds. Put on one zero, their energies agreed within 0.13 meV per atom in nine of ten, but about one magnetic run in fifty ended in another state."}, "notes": ["A learned potential took the relaxation's first steps, and DFT finished it. No distortion of lower symmetry was looked for, except any that an order of spins or orbitals brings, so the crystal may be unstable against one.", "The values with spin–orbit coupling rest on a further run, with no atom moved and the spins started along c. All the others leave it out.", "The hull is built from a list of measured and predicted phases of these elements, in the same method. Most of those were relaxed by a learned potential and then loosely by DFT, which in a few left the potential's cell as it was.", "In our tests the cohesive energies of 22 transition metals missed by 0.4 eV per atom on average, and a compound carries its elements' errors in proportion.", "The states at the Fermi level are averaged over about 0.1 eV.", "Our list of phases has no other structure of this formula, so none was compared.", "r²SCAN puts the magnetic metals Cr, Fe and Co too low in energy beside many of their compounds, so one that has been made can seem unstable, most of all where that element is among its competing phases. In our tests, the formation energies of CoSb, Co₂P, Zr₂Co, HfCo₂, FeGe, FeSi and Cr₃Si lay about 0.1 to 0.2 eV per atom above measured ones, but those of Pt's alloys with Cr or Fe (CrPt₃, FePt, FePt₃ and Fe₃Pt) lay about as far below.", "r²SCAN can give a metal moments that are too large, or that the real one lacks, and can choose the wrong order."], "structure": {"cell": {"a": 4.935, "c": 12.093}, "sites": [["Hf", "6c", 0, 0, 0.375], ["Cr", "3a", 0, 0, 0], ["Co", "9d", 0.5, 0, 0.5]], "relaxed_in": "r²SCAN", "before_relaxation": {"source": "a calculated one, made by putting other elements into a structure from the Materials Project or the Crystallography Open Database and relaxing it with the learned potential PET-OMat", "space_group": "R-3m", "cell": {"a": 4.977, "c": 11.519}, "sites": [["Hf", "6c", 0, 0, 0.3721], ["Cr", "3a", 0, 0, 0], ["Co", "9d", 0.5, 0, 0.5]]}}, "values": {"formation_energy_eV_per_atom": -0.166, "energy_above_hull_meV_per_atom": 121, "cohesive_energy_eV_per_atom": 5.23, "band_gap_eV": 0.0, "states_at_fermi_level_per_eV_per_atom": 0.84, "unenhanced_sommerfeld_coefficient_mJ_per_K2_per_mol_of_atoms": 1.97, "density_g_per_cm3": 11.44, "volume_Å3_per_atom": 14.17, "magnetic_order": "ferromagnetic", "kind_of_order_is_decided_in_this_method": true, "net_moment_μB_per_formula_unit": 5.3, "formation_energy_with_spin_orbit_eV_per_atom": -0.171, "band_gap_with_spin_orbit_eV": 0.0, "states_at_fermi_level_with_spin_orbit_per_eV_per_atom": 0.85, "dimensions_of_bonding": 3, "is_polar": false, "nearest_neighbours_Å": {"Co–Co": 2.47, "Cr–Co": 2.47, "Hf–Cr": 2.89}, "neighbours": {"Hf": "3 Cr at 2.89 Å, 9 Co at 2.89 Å and 4 Hf at 3.02 Å", "Cr": "6 Co at 2.47 Å and 6 Hf at 2.89 Å [icosahedron]", "Co": "4 Co at 2.47 Å, 2 Cr at 2.47 Å and 6 Hf at 2.89 Å [icosahedron]"}, "lowest_mixture_of_other_formulas": [{"formula": "HfCo", "space_group": "Pm-3m", "share_of_atoms": 0.549, "formation_energy_eV_per_atom": -0.412, "structure_is_from": "the Materials Project"}, {"formula": "Hf6Co23", "space_group": "Fm-3m", "share_of_atoms": 0.284, "formation_energy_eV_per_atom": -0.211, "structure_is_from": "the Materials Project"}, {"formula": "Cr", "share_of_atoms": 0.167}], "energy_above_that_mixture_meV_per_atom": 121}, "notes_on_the_results": {"notes": ["The formation energy is relative to hcp Hf, antiferromagnetic bcc Cr and ferromagnetic fcc Co (lower in r²SCAN than its usual form)."]}, "run_times": {"relaxation_and_ground_state": ["The learned potential PET-OMat, first guess at the structure, which DFT may not use (6 atoms): 8 s on 4 vCPUs (AMD EPYC).", "r²SCAN single point, 9 runs: from 8 s (6 atoms, 5×5×5 k-mesh, spin-polarised) to 59 s (6 atoms, 8×8×8 k-mesh, spin-polarised, light settings) on 4 vCPUs (AMD EPYC), summing to 3.8 min.", "r²SCAN single point, 7 runs (12 atoms, spin-polarised): from 22 s (256 k-points, light settings) to 58 s (512 k-points) on 16 vCPUs (AMD EPYC), summing to 4.7 min.", "r²SCAN relaxation, 4 runs (spin-polarised): from 16 s (6 atoms, 8×8×8 k-mesh, 7 steps) to 1.8 min (12 atoms, 256 k-points, 12 steps) on 16 vCPUs (AMD EPYC), summing to 3.9 min.", "r²SCAN relaxation (6 atoms, 432 k-points, 6 steps): 20 s on 4 vCPUs (AMD EPYC).", "r²SCAN single point with band energies (6 atoms, 1,024 k-points, bands at 247 k-points, spin-polarised): 18 s on 16 vCPUs (AMD EPYC).", "r²SCAN single point with density of states (6 atoms, 6×6×6 k-mesh, 12×12×12 k-mesh for the density of states, spin-polarised): 24 s on 4 vCPUs (AMD EPYC).", "r²SCAN+SOC single point with density of states (6 atoms, 6×6×6 k-mesh, 12×12×12 k-mesh for the density of states): 24 s on 16 vCPUs (AMD EPYC).", "Together these used 2.8 vCPU-hours."]}}